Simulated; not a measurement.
{"formula": "KBiCuBr6", "space_group": "C2", "property": "magnetic ground state among collinear orders", "method": {"name": "r²SCAN+U+rVV10 (U = 3 eV on Cu)", "program": "dft", "known_error": "It can choose the wrong order, or give one to a crystal that really has none, and on three antiferromagnets of divalent Cu in our tests, r²SCAN with a U made the strongest coupling 1.3 to 1.9 times the measured one. Its competing phases and elements may have used any of our builds. Put on one zero, their energies agreed within 0.13 meV per atom in nine of ten, but about one magnetic run in fifty ended in another state."}, "notes": ["The moments are spins alone, and a site's is that within a sphere whose radius is about 0.4 of its atom's shortest bond.", "A label such as Br1 counts that element's sites, in the structure's order.", "The values with spin–orbit coupling rest on a further run, with no atom moved and the spins started along c. All the others leave it out.", "In our tests on five chlorides and bromides, the gap in r²SCAN with a U was up to 1.5 eV too narrow.", "Where Cu is beyond divalent, the gap and the moments can be false: r²SCAN with a U gave both to LaCuO₃, whose films are paramagnetic metals (Wang et al., arXiv:2504.07369, 2025)."], "caution": "Some of these results are doubtful; see the notes after them.", "values": {"magnetic_order": "antiferromagnetic", "kind_of_order_is_decided_in_this_method": false, "net_moment_μB_per_formula_unit": 0.0, "site_moments_μB": {"Cu": [0.51, -0.51], "Br1": [0.08, -0.08], "Br2": [0.08, -0.08]}, "with_spin_orbit": {"sizes_of_spin_moments_μB": {"Cu": 0.51}}, "without_it_on_the_same_k_points": {"sizes_of_spin_moments_μB": {"Cu": 0.51}}, "list_of_orders": [{"order": "the ground state's order (spins opposed in none of the Cu–Cu pairs at 6.93 Å and all at 6.95 Å)", "energy_meV_per_magnetic_atom": -0.4}, {"order": "spins opposed in none of the Cu–Cu pairs at 6.93 Å and half at 6.95 Å", "energy_meV_per_magnetic_atom": -0.4}, {"order": "spins opposed in all of the Cu–Cu pairs at 6.93 Å and half at 6.95 Å", "energy_meV_per_magnetic_atom": -0.3}, {"order": "spins opposed in all of the Cu–Cu pairs at 6.93 Å and none at 6.95 Å", "energy_meV_per_magnetic_atom": -0.3}, {"order": "parallel spins", "energy_meV_per_magnetic_atom": 0}]}, "structure": {"cell": {"a": 7.357, "b": 11.792, "c": 6.934, "beta": 94.94}, "sites": [["K", "2a", 0, 0, 0], ["Bi", "2b", 0, 0.664, 0.5], ["Cu", "2b", 0, 0.319, 0.5], ["Br", "4c", 0.125, 0.4638, 0.7277], ["Br", "4c", 0.1697, 0.1729, 0.6976], ["Br", "4c", 0.1943, 0.8058, 0.7605]], "relaxed_in": "r²SCAN+U+rVV10 (U = 3 eV on Cu)", "starting_structure": "a calculated one from the Alexandria database"}, "ground_state": {"method": "r²SCAN+U+rVV10", "program": "dft", "energy_above_hull_meV_per_atom": 55}, "notes_on_the_results": {"notes": ["By their coarse meshes of k-points, the list's energies can be several meV off.", "The lowest orders that were compared lie within 1 meV per magnetic atom of each other, so in this method the crystal would order only below about 10 K, if at all, unless other pairs of spins couple more strongly.", "The magnetic order is undecided, since the lowest states are too close to rank with confidence. One of them has a net moment of 1.0 μB per formula unit, and the values are for another. Spins are parallel out to 6.93 Å, and opposed in all of the Cu–Cu pairs at 6.95 Å and in none at 7.36 Å. The spins form alternating (010) layers, 5.9 Å apart. With its spins parallel, the net moment is 1.00 μB per formula unit, which counts the spin outside the spheres too.", "This is the lowest state found from seven collinear starts. The list's distances and energies, per Cu, are from rougher runs with fewer k-points, on the structure relaxed from parallel spins. With the full k-points, and relaxed only where that promised a gain, this state lies 0.4 meV per Cu below parallel spins. Relaxing this order promised next to no gain, so its structure is the one to which the parallel start relaxed. The gap depends on the order: in r²SCAN+U+rVV10 and on the same k-points, another state, with a net moment of 1.0 μB per formula unit, has a gap that is 0.09 eV narrower. The list leaves out further states, from −0.2 up.", "The electrons with a U may settle in several states, and this is the lowest that a search found in this cell."]}}